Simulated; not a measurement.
{"formula": "Li4PbCu3F12", "space_group": "Im-3", "property": "magnetic ground state among collinear orders", "method": {"name": "r²SCAN", "program": "dft", "known_error": "On insulators without a U in our tests, it told rightly whether a magnet has a net moment or is an antiferromagnet in 124 of 135, missed measured ordered moments by 0.4 μB on average, and gave an order to 9 of 22 that really have none. Its competing phases and elements may have used any of our builds. Put on one zero, their energies agreed within 0.13 meV per atom in nine of ten, but about one magnetic run in fifty ended in another state."}, "notes": ["The moments are spins alone, and a site's is that within a sphere whose radius is about 0.4 of its atom's shortest bond.", "The values with spin–orbit coupling rest on a further run, with no atom moved and the spins started along c. All the others leave it out."], "caution": "Some of these results are doubtful; see the notes after them.", "structure": {"cell": {"a": 7.45}, "sites": [["Li", "8c", 0.25, 0.25, 0.25], ["Pb", "2a", 0, 0, 0], ["Cu", "6b", 0, 0.5, 0.5], ["F", "24g", 0, 0.1741, 0.3135]], "relaxed_in": "r²SCAN", "starting_structure": "a calculated one from the Alexandria database"}, "values": {"magnetic_order": "ferromagnetic", "kind_of_order_is_decided_in_this_method": false, "net_moment_μB_per_formula_unit": 3.0, "magnetisation_T": 0.17, "site_moments_μB": {"Cu": 0.76, "F": 0.06}, "with_spin_orbit": {"sizes_of_spin_moments_μB": {"Cu": 0.76}, "net_spin_moment_μB_per_formula_unit": 3.0}, "without_it_on_the_same_k_points": {"sizes_of_spin_moments_μB": {"Cu": 0.76}, "net_spin_moment_μB_per_formula_unit": 3.0}, "list_of_orders": [{"order": "parallel spins", "energy_meV_per_magnetic_atom": 0}, {"order": "spins opposed in all of the Cu–Cu pairs at 3.73 Å", "energy_meV_per_magnetic_atom": 0.1}, {"order": "spins opposed in 2/3 of the Cu–Cu pairs at 3.73 Å", "energy_meV_per_magnetic_atom": 0.6}, {"order": "spins opposed in 1/3 of the Cu–Cu pairs at 3.73 Å", "energy_meV_per_magnetic_atom": 0.7}]}, "ground_state": {"method": "r²SCAN", "program": "dft", "energy_above_hull_meV_per_atom": 0}, "notes_on_the_results": {"notes": ["By their coarse meshes of k-points, the list's energies can be several meV off.", "The lowest orders that were compared lie within 1 meV per magnetic atom of each other, so in this method the crystal would order only below about 10 K, if at all, unless other pairs of spins couple more strongly.", "The magnetic order is undecided, since the lowest states are too close to rank with confidence. One of them has opposed spins and no net moment, and the values are for another.", "This is the lowest state found from five collinear starts. The list's distances and energies, per Cu, are from rougher runs with fewer k-points, on the structure relaxed from parallel spins. With the full k-points, and relaxed only where that promised a gain, the best other state lies 0.1 meV per Cu higher. In the rougher runs, an opposed order at +0.7 meV per Cu has a gap in r²SCAN that is 0.08 eV wider than parallel spins'. The list leaves out the state without moments, which lies at +673.", "Without a U, the gap in r²SCAN of a compound with moments on an open d shell can be several times too narrow."]}}